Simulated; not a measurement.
{"formula": "Cr3Fe3SiAs2", "space_group": "P-62m", "property": "Bader charges", "method": {"name": "r²SCAN, with Bader's analysis of the density", "program": "our DFT code", "known_error": "In our tests on over 100 crystals, our DFT code's and VASP's mean charges of an element differed by 0.01 e in the median, and by about 0.3 e at most, in perchlorates, where our DFT code's match a calculation with all the electrons."}, "notes": ["A Bader charge is not an oxidation state: in a salt it's usually smaller, and in an alloy it also counts how the atoms share the space.", "Our own script averages the atoms' charges, and gives any maximum of the density on a bond between two like atoms of a non-metal or metalloid to those atoms.", "Electrons between the atoms, as in an electride, count as an atom's unless the density has a maximum there.", "The remaining notes are on the crystal's structure and ground state.", "r²SCAN puts the magnetic metals Cr, Fe and Co too low in energy beside many of their compounds, so one that has been made can seem unstable, most of all where that element is among its competing phases.", "r²SCAN can give a metal moments that are too large, or that the real one lacks, and can choose the wrong order.", "r²SCAN's large moments on Cr made several metals' volumes over 5% too large in our tests."], "caution": "The crystal's structure or ground state is in some doubt; see the notes after the results.", "values": {"mean_charges_e": {"Cr": 0.86, "Fe": 0.07, "Si": -0.55, "As": -1.11}, "mean_basin_volumes_Å3": {"Cr": 11.0, "Fe": 11.8, "Si": 13.8, "As": 18.5}}, "structure": {"cell": {"a": 6.233, "c": 3.543}, "sites": [["Cr", "3f", 0.3958, 0, 0], ["Fe", "3g", 0.7557, 0, 0.5], ["Si", "1a", 0, 0, 0], ["As", "2d", "1/3", "2/3", 0.5]], "relaxed_in": "r²SCAN", "starting_structure": "a calculated one from the Materials Project"}, "ground_state": {"method": "r²SCAN", "program": "our DFT code", "energy_above_hull_meV_per_atom": 103, "magnetic_order": "antiferromagnetic"}, "notes_on_the_results": {"notes": ["The remaining notes are on the crystal's structure and ground state.", "A non-collinear magnetic order, of which none was calculated, is likely to be lower.", "In its magnetic order, a distortion strains the crystal by up to 0.4% and shifts atoms by up to 0.07 Å, which is averaged out in the structure that is given."]}, "run_times": {"this_property": ["Our DFT code, r²SCAN single point with Bader charges (18 atoms, 448 k-points, spin-polarised): 1.8 min on 16 vCPUs (AMD EPYC)."]}}